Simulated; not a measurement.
{"formula": "NpH2", "space_group": "Fm-3m", "property": "Mössbauer parameters", "of": {"nucleus": "237Np"}, "method": {"name": "r²SCAN", "program": "dft", "known_error": "In our tests its isomer shifts missed 6 measured ones by 6 mm/s on average, of a range of 92."}, "notes": ["The parameters are for atoms at rest. They are calculated with harder PAW data than usual. Velocities are for the γ ray of 59.54 keV. The coupling is eQVzz, for the ground level's tabulated quadrupole moment Q of +3886 mb (Stone, IAEA, INDC(NDS)-0833, 2021).", "The isomer shift is against NpAl₂, from the density at the nucleus by a straight line that is fitted to the measured shifts of 6 sites. So few sites, of which only one is in a metal, make the known error itself unsure. The one of Np(VI) was missed by 16 mm/s when it was left out of the fit. We haven't compared this nucleus's calculated couplings with measured ones.", "Spin–orbit coupling is left out, which can move the gradients at and beside Np. In our tests it moved some heavy elements' by next to nothing, and Bi's in Bi₂Se₃ by over half.", "The gradients are those of the magnetic state, whose order, uneven filling of the orbitals or slight distortion can give a site a gradient or an asymmetry that the structure's symmetry forbids.", "The remaining notes are on the crystal's structure and ground state.", "A real form can lie above another if it is made at high pressure or temperature. DFT can also misrank two forms, as r²SCAN puts rutile above anatase, and hcp Co above bcc.", "A partly filled 5f shell has several states in r²SCAN, and a calculation can end in one that is up to 0.1 eV per atom above the lowest, with another gap and another ranking of the magnetic orders. In our tests, r²SCAN's volumes for metals with moments on uranium, plutonium or americium ran from 6% too small to 15% too large.", "The ground state's moments on neptunium are the spins alone, without the orbital moments that spin–orbit coupling brings. The real moments on neptunium, and their order, may be quite different, and in many such metals they vanish.", "DFT can miss strong correlation in the 5f bands of neptunium, so the real states at the Fermi level may be quite different.", "r²SCAN can give a metal moments that are too large, or that the real one lacks, and can choose the wrong order."], "caution": "The crystal's structure or ground state is in some doubt; see the notes after the results.", "structure": {"cell": {"a": 5.34}, "sites": [["Np", "4a", 0, 0, 0], ["H", "8c", 0.25, 0.25, 0.25]], "relaxed_in": "r²SCAN", "starting_structure": "a calculated one from the Materials Project"}, "values": {"sites": {"Np": {"isomer_shift_mm_per_s": 13, "quadrupole_coupling_mm_per_s": null}}}, "ground_state": {"method": "r²SCAN", "program": "dft", "energy_above_hull_meV_per_atom": 20, "magnetic_order": "antiferromagnetic"}, "notes_on_the_results": {"notes": ["At Np the calculation gives a quadrupole coupling eQVzz of −9.47 mm/s, from Vzz = −4.84 along ⟨100⟩ and η = 0, with Vzz in 10²¹ V/m².", "No quadrupole coupling is given as a value, since the f shell may be partly filled, and this calculation can't be relied on for which of its orbitals are filled.", "No hyperfine field is given, since at Np it usually comes mostly from the 5f electrons' orbital moment, which needs spin–orbit coupling.", "The structure's symmetry would allow no gradient at Np, but the magnetic order, or a distortion too slight to be shown, breaks that symmetry.", "The remaining notes are on the crystal's structure and ground state.", "The crystal lies 20 meV per atom above another structure of this formula, one built by analogy with a form of ThH₂, in space group Fm-3m too but with its atoms arranged differently.", "In its magnetic order, a distortion strains the crystal by up to 1.5%, which is averaged out in the structure that is given.", "Spin–orbit coupling takes the ground state's density of states at the Fermi level from 0.28 to 0.35 per eV per atom."]}, "run_times": {"this_property": ["r²SCAN single point with electric field gradients, 2 runs (12 atoms, spin-polarised, 800 eV cutoff): 32 s (588 k-points) and 61 s (1,152 k-points) on 16 vCPUs (AMD EPYC)."]}}